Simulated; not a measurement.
{"formula": "Rb2LiNp2Se6", "space_group": "C2/m", "property": "relaxed structure and formation energy", "method": {"name": "r²SCAN+rVV10", "program": "dft", "known_error": "On compounds of Pa to Cm in our tests, with or without rVV10, it missed over 50 measured formation enthalpies by 0.07 to 0.08 eV per atom and 147 volumes by 2.2% on average."}, "notes": ["A learned potential took the relaxation's first steps, and DFT finished it. No distortion of lower symmetry was looked for, except any that an order of spins or orbitals brings, so the crystal may be unstable against one.", "The values with spin–orbit coupling rest on a further run, with no atom moved and the spins started along c. All the others leave it out. With Pa to Cm we haven't tested the coupling's effect on the formation energy against measurement, and it can differ much between functionals and between programs.", "The hull is built from a list of measured and predicted phases of these elements, in the same method. Most of those were relaxed by a learned potential and then loosely by DFT, which in a few left the potential's cell as it was.", "In our tests the cohesive energies of Th to Cm missed by up to 1 eV per atom.", "A label such as Se1 counts that element's sites, in the structure's order.", "The formation energy is relative to bcc Rb, bcc Li, α-Np and trigonal Se.", "Our list of phases has no other structure of this formula, so none was compared.", "A partly filled 5f shell has several states in r²SCAN, and a calculation can end in one that is up to 0.1 eV per atom above the lowest, with another gap and another ranking of the magnetic orders.", "The moments on neptunium are the spins alone, without the orbital moment, which opposes the spin and is usually as large or larger. The real moments on neptunium, and their order, may be quite different, or they may vanish.", "Neptunium has no stable isotope, so this crystal is radioactive.", "r²SCAN+rVV10 can choose the wrong magnetic order, or give one to a crystal that really has none."], "caution": "Some of these results are doubtful; see the notes after them.", "structure": {"cell": {"a": 7.12, "b": 12.441, "c": 8.251, "beta": 105.74}, "sites": [["Rb", "4g", 0, 0.1598, 0], ["Li", "2c", 0, 0, 0.5], ["Np", "4h", 0, 0.3345, 0.5], ["Se", "4i", 0.2871, 0, 0.3084], ["Se", "8j", 0.2325, 0.1725, 0.6889]], "relaxed_in": "r²SCAN+rVV10", "before_relaxation": {"source": "a calculated one from the Alexandria database", "space_group": "C2/m", "cell": {"a": 7.153, "b": 12.459, "c": 8.417, "beta": 105.45}, "sites": [["Rb", "4g", 0, 0.1606, 0], ["Li", "2c", 0, 0, 0.5], ["Np", "4h", 0, 0.334, 0.5], ["Se", "4i", 0.2895, 0, 0.3125], ["Se", "8j", 0.232, 0.1744, 0.6867]]}}, "values": {"formation_energy_eV_per_atom": -1.455, "energy_above_hull_meV_per_atom": 95, "cohesive_energy_eV_per_atom": 4.12, "band_gap_eV": 0.62, "gap_is_direct": true, "least_direct_gap_eV": 0.62, "density_g_per_cm3": 5.31, "volume_Å3_per_atom": 31.98, "magnetic_order": "antiferromagnetic", "kind_of_order_is_decided_in_this_method": true, "net_moment_μB_per_formula_unit": 0.0, "formation_energy_with_spin_orbit_eV_per_atom": -1.461, "band_gap_with_spin_orbit_eV": 0.58, "dimensions_of_bonding": 3, "is_polar": false, "nearest_neighbours_Å": {"Np–Se": 2.77, "Li–Se": 2.89, "Rb–Se": 3.41}, "neighbours": {"Rb": "6 Se (2 at 3.41, 2 at 3.43 and 2 at 3.45 Å)", "Li": "6 Se (4 at 2.89 and 2 at 2.90 Å) [LiSe₆ octahedron, angles 84 to 96°]", "Np": "6 Se (2 at 2.77, 2 at 2.78 and 2 at 2.80 Å) [NpSe₆ octahedron, angles 84 to 94°]", "Se1": "2 Np at 2.78 Å, 1 Li at 2.90 Å and 2 Rb at 3.43 Å", "Se2": "2 Np at 2.77 and 2.80 Å, 1 Li at 2.89 Å and 2 Rb at 3.41 and 3.45 Å"}, "shortest_distances_of_other_pairs_Å": {"Rb–Rb": 3.98}, "lowest_mixture_of_other_formulas": [{"formula": "RbLiNpSe3", "space_group": "Cmcm", "share_of_atoms": 0.545, "formation_energy_eV_per_atom": -1.605, "structure_is_from": "OQMD"}, {"formula": "RbNp2Se6", "space_group": "Immm", "share_of_atoms": 0.273, "formation_energy_eV_per_atom": -1.401, "structure_is_by_analogy": true}, {"formula": "Rb2NpSe3", "space_group": "C2/m", "share_of_atoms": 0.182, "formation_energy_eV_per_atom": -1.604, "structure_is_from": "Alexandria"}], "energy_above_that_mixture_meV_per_atom": 95}, "notes_on_the_results": {"notes": ["Through its 6 Se, Li shares edges with 6 Np. Through its 6 Se, Np shares edges with 3 Li and 3 Np. That count leaves out Rb.", "In its magnetic order, a distortion strains the crystal by up to 1.5% and shifts atoms by up to 0.04 Å, which is averaged out in the structure that is given. Before that averaging, Np has 6 Se at 2.76 to 2.81 Å.", "Its gap is called direct or indirect in the zone of the magnetic cell, which is twice as large as the crystal's primitive cell and folds its bands. r²SCAN puts the filled 5f levels of neptunium too high and the empty ones too low, so the real gap may be much wider than r²SCAN's.", "Spin–orbit coupling changes the gap by at most a third, and on average narrows the direct gaps by under a third of the least one, so the bands are taken not to be inverted by it. Its band edges weren't searched for again with spin–orbit coupling, so its gap with that may be too wide."]}, "run_times": {"relaxation_and_ground_state": ["The learned potential PET-OMat, first guess at the structure, which DFT may not use (11 atoms): 16 s on 4 vCPUs (Intel Xeon).", "r²SCAN+rVV10 single point (11 atoms, 30 k-points, spin-polarised): 1.8 min on 4 vCPUs (Intel Xeon).", "r²SCAN+rVV10 single point, 18 runs: from 16 s (11 atoms, 180 k-points, light settings) to 17 min (22 atoms, 90 k-points, spin-polarised, light settings) on 16 vCPUs, summing to 46 min.", "r²SCAN+rVV10 single point (22 atoms, 120 k-points, spin-polarised): 8.2 min on 32 vCPUs (Intel Xeon).", "r²SCAN+rVV10 relaxation, 2 runs (spin-polarised): 4.2 min (22 atoms, 32 k-points, 7 steps) and 4.5 min (11 atoms, 108 k-points, 6 steps) on 16 vCPUs.", "r²SCAN+rVV10 single point with band energies, 2 runs (22 atoms, 120 k-points, spin-polarised): 11 min (bands at 128 k-points) and 15 min (bands at 29 k-points) on 32 vCPUs (Intel Xeon).", "r²SCAN+rVV10 single point with band energies (22 atoms, 18 k-points, bands at 12 k-points, spin-polarised): 1.9 min on 16 vCPUs (Intel Xeon).", "r²SCAN+rVV10+SOC single point with band energies (22 atoms, 18 k-points, bands at 12 k-points): 73 min on 16 vCPUs (Intel Xeon).", "Together these used 53 vCPU-hours."]}}